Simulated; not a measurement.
{"formula": "Ac2O2S", "space_group": "P-3m1", "property": "Bader charges", "method": {"name": "r²SCAN, with Bader's analysis of the density", "program": "our DFT code", "known_error": "In our tests on over 100 crystals, our DFT code's and VASP's mean charges of an element differed by 0.01 e in the median, and by about 0.3 e at most, in perchlorates, where our DFT code's match a calculation with all the electrons."}, "notes": ["A Bader charge is not an oxidation state: in a salt it's usually smaller, and in an alloy it also counts how the atoms share the space.", "Our own script averages the atoms' charges, and gives any maximum of the density on a bond between two like atoms of a non-metal or metalloid to those atoms.", "The values leave out spin–orbit coupling.", "The remaining notes are on the crystal's structure and ground state.", "The gap in r²SCAN is typically 20 to 30% too narrow, by our tests."], "values": {"mean_charges_e": {"Ac": 2.18, "O": -1.46, "S": -1.44}, "mean_basin_volumes_Å3": {"Ac": 23.2, "O": 16.5, "S": 31.3}}, "structure": {"cell": {"a": 4.212, "c": 7.204}, "sites": [["Ac", "2d", "1/3", "2/3", 0.2795], ["O", "2d", "1/3", "2/3", 0.627], ["S", "1a", 0, 0, 0]], "relaxed_in": "r²SCAN", "starting_structure": "a calculated one from the Alexandria database"}, "ground_state": {"method": "r²SCAN", "program": "our DFT code", "energy_above_hull_meV_per_atom": 0, "magnetic_order": "none"}, "run_times": {"this_property": ["Our DFT code, r²SCAN single point with Bader charges (5 atoms, 375 k-points): 14 s on 4 vCPUs (Intel Xeon)."]}}